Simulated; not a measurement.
{"formula": "Ga2AsS4", "space_group": "P4/nnc", "property": "band gap under pressure", "method": {"name": "r²SCAN, from cells of slightly less and more volume with the shape and atoms relaxed, at 0 K", "program": "dft", "known_error": "In our tests of r²SCAN on nine mostly stiff crystals without moments, the gap's dE/d ln V was on average 1.0 eV from the measured one and its dE/dP 7 meV per GPa, though a soft crystal's error per GPa can be many times that."}, "notes": ["The remaining notes are on the crystal's structure and ground state.", "The gap in r²SCAN is typically 20 to 30% too narrow, by our tests."], "caution": "Some of these results are doubtful; see the notes after them.", "values": {"gap_slope_with_pressure_meV_per_GPa": null, "gap_slope_with_log_volume_eV": null, "least_direct_gap_slope_with_log_volume_eV": null, "hydrostatic_bulk_modulus_GPa": 28.7}, "structure": {"origin_choice": 2, "cell": {"a": 7.228, "c": 12.093}, "sites": [["Ga", "4c", 0.25, 0.75, 0.75], ["Ga", "4d", 0.25, 0.75, 0], ["As", "4e", 0.25, 0.25, 0.138], ["S", "16k", 0.0745, 0.5886, 0.6264]], "relaxed_in": "r²SCAN", "starting_structure": "a guess, made by putting other elements into another crystal's structure, and relaxing or resizing it with learned potentials"}, "ground_state": {"method": "r²SCAN", "program": "dft", "energy_above_hull_meV_per_atom": 64, "band_gap_eV": 2.33, "magnetic_order": "none"}, "notes_on_the_results": {"notes": ["With 2% less and more volume (steps of 0.02 in ln V), and the shape and atoms relaxed, the pressure changes by +0.60 and −0.54 GPa, which is a bulk modulus of 28.7 GPa. Each 1% of volume changes a by 0.42% and c by 0.16%.", "The r²SCAN gap changes by −16 meV when squeezed and by −16 meV when stretched. Those make no single slope. The squeezed side alone gives a dE/d ln V of 0.81 eV and the stretched side −0.78, and neither counts as a result.", "The least direct gap changes by +11 meV when squeezed and by −28 meV when stretched. Those make no single slope. The squeezed side alone gives a dE/d ln V of −0.53 eV and the stretched side −1.42, and neither counts as a result.", "Its elastic constants didn't settle whether the structure is mechanically stable, and these results are for it with its symmetry kept."]}, "run_times": {"this_property": ["r²SCAN relaxation in a fixed cell, 5 runs (28 atoms, 75 k-points): from 12 s (1 step) to 21 s (4 steps) on 16 vCPUs (AMD EPYC), summing to 84 s.", "r²SCAN single point with band energies, 3 runs (28 atoms, 16 k-points, bands at 23 k-points): 11 to 14 s each on 16 vCPUs (AMD EPYC), summing to 36 s.", "Together these used 32 vCPU-minutes."]}}